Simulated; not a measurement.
{"formula": "Rb2FeSbF6", "space_group": "I4/mmm", "property": "effective masses", "method": {"name": "r²SCAN+U without spin–orbit coupling or phonons, as the bare bands' conductivity masses, averaged over each edge's carriers at 300 K", "program": "The DFT code and BoltzTraP2 26.3.1"}, "notes": ["A carrier's mass is the harmonic mean over directions.", "The distance to the next band is the least at one k-point, among the states within 0.1 eV of the edge.", "The masses are averaged over magnetic domains.", "Spin–orbit coupling on its heavy atoms can change the masses markedly.", "The moments are held in their order, which a real crystal may have lost at 300 K. Another order, even of nearly the same energy, can halve or double a heavy mass.", "These masses can depend strongly on the U, and with the same U two codes differed by a quarter in one of our tests. Real carriers in such a crystal may hop as small polarons, which are left out.", "The remaining notes are on the crystal's structure and ground state.", "In our tests on five chlorides and bromides, the gap in r²SCAN with a U was up to 1.5 eV too narrow. We have tested no fluoride, whose gap may be several eV too narrow.", "r²SCAN+U can choose the wrong magnetic order, or give one to a crystal that really has none."], "caution": "Some of these results are doubtful; see the notes after them.", "values": {"electron_mass_mₑ": 19, "electron_masses_by_direction_mₑ": {"in the ab plane": 21, "along c": 16}, "electron_density_of_states_mass_mₑ": 13, "effective_density_of_conduction_states_at_300_K_per_cm3": 1.2e+21, "distance_to_the_next_conduction_band_of_its_spin_eV": 1.16, "hole_mass_mₑ": 4.5, "hole_masses_by_direction_mₑ": {"in the ab plane": 20, "along c": 1.8}, "hole_density_of_states_mass_mₑ": 5.9, "effective_density_of_valence_states_at_300_K_per_cm3": 3.6e+20, "distance_to_the_next_valence_band_of_its_spin_eV": 0.07}, "structure": {"cell": {"a": 6.085, "c": 10.063}, "sites": [["Rb", "4d", 0, 0.5, 0.25], ["Fe", "2a", 0, 0, 0], ["Sb", "2b", 0, 0, 0.5], ["F", "4e", 0, 0, 0.1939], ["F", "8h", 0.247, 0.247, 0]], "relaxed_in": "r²SCAN+U (U = 2.5 eV on Fe)", "starting_structure": "a calculated one from the Alexandria database"}, "ground_state": {"method": "r²SCAN+U", "program": "dft", "energy_above_hull_meV_per_atom": 215, "magnetic_order": "antiferromagnetic"}, "notes_on_the_results": {"notes": ["The magnetic cell is twice as large as the crystal's primitive cell. That folds the bands, so the next band can be the same one, brought from another wavevector."], "on_the_method": {"known_error": "We have no test on magnets or on bands as narrow as its electrons' and holes', whose masses depend strongly on the functional and the U, and whose real carriers often hop as small polarons."}}, "run_times": {"this_property": ["r²SCAN+U single point with band energies, 4 runs (20 atoms, 108 k-points, spin-polarised): from 33 s (bands at 36 k-points) to 1.9 min (bands at 320 k-points) on 16 vCPUs (Intel Xeon), summing to 4.9 min.", "BoltzTraP2, band interpolation and Boltzmann transport (20 atoms, 6 bands, 152 irreducible k-points): 3 s on 4 vCPUs (Intel Xeon).", "Together these used 78 vCPU-minutes."]}}